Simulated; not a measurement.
{"formula": "Mg2IrAg", "space_group": "P4/mmm", "property": "relaxed structure and formation energy", "method": {"name": "r²SCAN", "program": "our DFT code", "known_error": "On alloys and other crystals with few anions or none in our tests, it missed measured formation enthalpies by 0.05 eV per atom and volumes by 1.5% on average. Its competing phases and elements may have used any of our builds. Put on one zero, their energies agreed within 0.13 meV per atom in nine of ten, but about one magnetic run in fifty ended in another state."}, "notes": ["A learned potential took the relaxation's first steps, and DFT finished it. No distortion of lower symmetry was looked for, except any that an order of spins or orbitals brings, so the crystal may be unstable against one.", "The values with spin–orbit coupling rest on a further run, with no atom moved. All the others leave it out. In our tests on six compounds, our DFT code and VASP differed by 0.01 eV per atom on average in the coupling's effect on the formation energy.", "The hull is built from a list of measured and predicted phases of these elements, in the same method. Most of those were relaxed by a learned potential and then loosely by DFT, which in a few left the potential's cell as it was.", "In our tests the cohesive energies of 22 transition metals missed by 0.4 eV per atom on average, and a compound carries its elements' errors in proportion.", "The states at the Fermi level are averaged over about 0.1 eV.", "The formation energy is relative to hcp Mg, fcc Ir and fcc Ag."], "caution": "Some of these results are doubtful; see the notes after them.", "values": {"formation_energy_eV_per_atom": -0.309, "energy_above_hull_meV_per_atom": 0, "cohesive_energy_eV_per_atom": 3.66, "band_gap_eV": 0.0, "states_at_fermi_level_per_eV_per_atom": 0.28, "unenhanced_sommerfeld_coefficient_mJ_per_K2_per_mol_of_atoms": 0.66, "density_g_per_cm3": 8.89, "volume_Å3_per_atom": 16.29, "magnetic_order": "none", "formation_energy_with_spin_orbit_eV_per_atom": -0.296, "band_gap_with_spin_orbit_eV": 0.0, "states_at_fermi_level_with_spin_orbit_per_eV_per_atom": 0.3, "dimensions_of_bonding": 3, "is_polar": false, "nearest_neighbours_Å": {"Mg–Ir": 2.67, "Mg–Ag": 2.87}, "neighbours": {"Mg": "4 Ir at 2.67 Å, 4 Ag at 2.87 Å and 5 Mg (1 at 2.92 and 4 at 3.17 Å)", "Ir": "8 Mg at 2.67 Å, 4 Ir at 3.17 Å and 2 Ag at 3.25 Å", "Ag": "8 Mg at 2.87 Å, 4 Ag at 3.17 Å and 2 Ir at 3.25 Å"}, "lowest_mixture_of_other_formulas": [{"formula": "MgAg", "space_group": "Pm-3m", "share_of_atoms": 0.5, "formation_energy_eV_per_atom": -0.211, "structure_is_from": "the Materials Project"}, {"formula": "MgIr", "space_group": "Cmce", "share_of_atoms": 0.5, "formation_energy_eV_per_atom": -0.401, "structure_is_from": "the Materials Project"}], "energy_above_that_mixture_meV_per_atom": -3}, "structure": {"cell": {"a": 3.166, "c": 6.499}, "sites": [["Mg", "2g", 0, 0, 0.2245], ["Ir", "1c", 0.5, 0.5, 0], ["Ag", "1d", 0.5, 0.5, 0.5]], "relaxed_in": "r²SCAN", "before_relaxation": {"source": "a calculated one from the Open Quantum Materials Database", "space_group": "P4/mmm", "cell": {"a": 3.18, "c": 6.591}, "sites": [["Mg", "2g", 0, 0, 0.2237], ["Ir", "1c", 0.5, 0.5, 0], ["Ag", "1d", 0.5, 0.5, 0.5]]}}, "notes_on_the_results": {"notes": ["Learned potentials relaxed some other structures of this formula and put them higher, and DFT didn't calculate them, so one may still be lower. The nearest is in space group Fm-3m, and is estimated to lie about 15 meV per atom higher.", "The relaxed crystal is itself among the listed phases, one from OQMD.", "No lower state came from starting with parallel spins."]}, "run_times": {"relaxation_and_ground_state": ["The learned potential PET-MAD, first guess at the structure, which DFT may not use (4 atoms): 11 s on 4 vCPUs (AMD EPYC).", "Our DFT code, r²SCAN single point, 4 runs (4 atoms): from 5 s (486 k-points, light settings) to 10 s (486 k-points, spin-polarised, light settings) on 4 vCPUs, summing to 31 s.", "Our DFT code, r²SCAN relaxation (4 atoms, 576 k-points, 6 steps): 13 s on 4 vCPUs (Intel Xeon).", "Our DFT code, r²SCAN relaxation (4 atoms, 3,150 k-points, 6 steps): 10 s on 16 vCPUs (AMD EPYC).", "Our DFT code, r²SCAN single point with band energies (4 atoms, 648 k-points, bands at 306 k-points): 11 s on 4 vCPUs (Intel Xeon).", "Our DFT code, r²SCAN single point with density of states (4 atoms, 1,944 k-points): 12 s on 4 vCPUs (AMD EPYC).", "Our DFT code, r²SCAN+SOC single point with density of states (4 atoms, 1,944 k-points): 12 s on 16 vCPUs (AMD EPYC).", "Together these used 11 vCPU-minutes."]}}